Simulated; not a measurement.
{"property": "XPS core-level shifts at a defect", "host": "diamond", "formula": "C", "space_group": "Fd-3m", "defect": "As on a site of C next to Mg on a site of C", "symbol": "As_C–Mg_C(-1)", "charge": -1, "series": ["Core-level shifts of Mg in diamond", "Core-level shifts of As in diamond", "Core-level shifts of the host's atoms around a guest on a site of C next to Mg on a site of C in diamond"], "method": "Every value is calculated by DFT, and not measured, in the plane-wave PAW program VASP 6.6.1. The cell has 216 sites, on a lattice from r²SCAN in our DFT code, with one mean-value k-point, a cutoff of 410 eV and the PAW files As_GW, C and Mg_GW. The start is the lowest state of this charge in an earlier search of many sites, shapes and spins, in r²SCAN and HSE06. Its relaxation is in the meta-GGA r²SCAN, as a closed shell. That state's bonds, charges and core levels are used to choose at most three atoms, within 5.5 Å of the defect. On that structure, r²SCAN, the screened hybrid HSE06 and the GGA PBEsol give each one's binding energy as the difference of two total energies (ΔSCF), without and with a whole core hole. Its electron leaves the cell, the valence electrons relax, and the atoms and the other core electrons are held. The hole has no spin, and there is no spin–orbit coupling. Such an energy holds a constant of the PAW file, so only its shift is given, from a reference in the same supercell. Our own code aligns each cell with the perfect one by its far atoms' core levels, and takes out the potential of a charged defect's images, as Kumagai and Oba's point charges (Phys. Rev. B 89, 195205) in the crystal's calculated static permittivity. The warm-ups start from neutral atoms' density, which in a charged cell draws a harmless warning from VASP's mixer (BRMIX).", "definitions": "A positive shift is to a higher binding energy. It's that between two peaks of one sample, with one Fermi level, in the limit of few defects. A defect that moves the Fermi level also moves all the peaks together, which isn't counted. A charged defect's own potential is counted, with no screening by free carriers or by a nearby defect of the other sign. The initial-state part is from the Kohn–Sham core level in the ground state, and the screening part is the rest, which is negative where the electrons screen the hole better than at the reference. The final state is the one that an SCF with a closed shell reached, and there are no satellites, widths or intensities. Few atoms lie beside a dilute defect, so a shift doesn't show that its peak could be seen. A small v is a vacancy.", "lab_check": "This method missed its lab check, whose mark was a mean miss of 25%. On 36 shifts of a host's atom with one or two known bonds changed, r²SCAN's mean miss was 0.63 eV, or 56% of the measured shifts' mean size (59% in HSE06 and 52% in PBEsol). Of the 34 that were measured at 0.3 eV or more, it gave 33 the right sign and 1 almost no shift, but it gave the smaller shift of Si–H in silicon the wrong sign. All are lines of O, C, Si, Ge or As, so no metal's line was checked, and none was measured at a lone defect in a bulk crystal. They are of the same bond at a surface, at an interface or in a film, where its strain, screening and charge differ. Our shift was too large in 13 of the 14 where our defect was charged (mostly O–H), and too small in 15 of the 22 where it was neutral. On 6 shifts between two forms of a guest, mostly in heavily doped or implanted samples, r²SCAN's mean miss was 2.55 eV (89%), with every sign right. Most of that miss is from two shifts in SiO₂ between forms of opposite charge, which it made about 2.5 times too large.", "known_error": "In our tests in r²SCAN, a cell about twice as large moved 35 shifts at 16 charged defects by a mean 0.02 eV (1.5% of their mean size) and at most 0.08, and 12 shifts at 6 neutral ones by a mean 0.04 eV (6%) and at most 0.15, at a deep defect in silicon. A cutoff of 600 eV with harder PAW files for the light elements moved 20 shifts by a mean 0.01 eV (0.7%). Like atoms' core levels in the perfect cells differ by up to 0.04 eV, and mostly by under 0.01, so a shift of under 0.1 eV means little. Searching 61 defects again, with three times the random moves, found a lower state at 7 of their 183 stable charges (4%).", "notes": ["A list of an atom's neighbours stops at twelve or fourteen, and may skip mere contacts, so more atoms can lie within its range of lengths.", "With one k-point, atoms that should be alike beside a deep defect in silicon can differ in their places and shifts, and the most shifted of them is the one given. This host has shown the same error.", "In our test on one pair of gas molecules, the frozen core of this PAW file for Mg made the Mg 2p shift 13% larger than all-electron ΔSCF's in PySCF.", "This PAW file for As freezes the shallow 3d shell that holds the hole, which can put its shifts off, above all beside O or F. "], "lines": [{"line": "Mg 2p", "atom": "Mg1", "which": "the defect's own Mg", "neighbours_in_r²SCAN": "9 C at 1.82 to 2.25 Å and 1 As at 2.16 Å", "against": "the line of Mg_C(-2) in the same crystal", "shift_eV": {"r²SCAN": 2.64, "HSE06": 2.67, "PBEsol": 2.55}, "agreement_between_methods": "The three methods agree on the sign. They span 0.12 eV, or 5% of their mean size.", "parts_in_r²SCAN_eV": {"initial_state": 2.58, "screening": 0.06}, "alignment_and_images_included_in_r²SCAN_eV": 0.71, "reference_sites_in_r²SCAN": [{"neighbours": "14 C at 1.83 to 2.56 Å"}]}, {"line": "As 3d", "atom": "As2", "which": "the defect's own As", "neighbours_in_r²SCAN": "3 C at 1.82 Å and 1 Mg at 2.16 Å", "against": "the line of As_C(+1) in the same crystal", "shift_eV": {"r²SCAN": -4.29, "HSE06": -4.31, "PBEsol": -4.2}, "agreement_between_methods": "The three methods agree on the sign. They span 0.11 eV, or 3% of their mean size.", "parts_in_r²SCAN_eV": {"initial_state": -4.23, "screening": -0.06}, "alignment_and_images_included_in_r²SCAN_eV": -1.25, "reference_sites_in_r²SCAN": [{"neighbours": "4 C at 1.77 Å"}]}, {"line": "C 1s", "atom": "C3", "which": "the C whose bonds the defect changes most, or one of several such, which is on or near a site of its own, 1.8 Å from the nearest part of the defect", "neighbours_in_r²SCAN": "3 C at 1.47 to 1.52 Å and 1 Mg at 1.82 Å", "against": "the line of C in the perfect crystal", "shift_eV": {"r²SCAN": -3.76, "HSE06": -3.87, "PBEsol": -3.62}, "agreement_between_methods": "The three methods agree on the sign. They span 0.25 eV, or 7% of their mean size.", "parts_in_r²SCAN_eV": {"initial_state": -3.68, "screening": -0.08}, "alignment_and_images_included_in_r²SCAN_eV": -0.5, "reference_sites_in_r²SCAN": [{"neighbours": "4 C at 1.54 Å"}]}], "structure_in_r²SCAN": {"shape": "One Mg lies 0.87 Å from a 4-fold site of C, with 9 C at 1.82 to 2.25 Å and 1 As at 2.16 Å. One As lies on a 4-fold site of C, with 3 C at 1.82 Å and 1 Mg at 2.16 Å. Those two atoms are 2.16 Å apart.", "largest_force_eV_per_Å": 0.01, "triplet_above_the_closed_shell_at_this_structure_and_k_point_eV": 2.49, "nearest_and_most_shifted_atoms": {"columns": "atom, x, y and z (Å from the defect's middle), and initial-state shift (eV; As 3d, C 1s and Mg 2p) from its own site in the perfect crystal, or for one of the defect's own atoms from its reference", "rows": ["Mg1 0.624 -0.625 -0.625 +2.58", "As2 -0.624 0.625 0.625 -4.23", "C3 -1.016 -1.178 -1.178 -3.68", "C4 1.178 1.016 -1.178 -3.68", "C5 1.178 -1.178 1.016 -3.68", "C6 0.232 1.761 1.761 -1.49", "C7 -1.761 -0.231 1.761 -1.49", "C8 -1.761 1.761 -0.231 -1.49", "C9 0.033 -1.960 -1.960 -0.38", "C10 1.960 -0.033 -1.960 -0.38", "C11 1.960 -1.960 -0.033 -0.38", "C12 1.000 -2.815 -1.000 -0.20", "C13 1.000 -1.000 -2.815 -0.20", "C14 2.816 -1.000 -1.000 -0.20", "C15 1.057 2.594 0.780 -0.71", "C16 1.057 0.780 2.594 -0.71", "C17 0.142 1.720 -1.951 -0.99", "C18 0.142 -1.951 1.720 -0.99"]}, "references": {"As_C(+1)": "One As lies on a 4-fold site of C, with 4 C at 1.77 Å.", "Mg_C(-2)": "One Mg lies on a 4-fold site of C, with 12 C at 1.83 to 2.56 Å."}, "primitive_cell_Å": ["0.0000 1.7799 -1.7799", "-1.7799 -1.7799 0.0000", "0.0000 1.7799 1.7799"], "supercell_matrix": [[-3, 0, 3], [-3, 0, -3], [-3, -6, -3]], "nearest_image_Å": 10.7}, "run_times": ["r²SCAN relaxation in VASP, with core levels and a triplet's single point, 3 runs (216 atoms): 177 to 443 s each on 16 vCPUs (AMD EPYC, Intel Xeon).", "r²SCAN relaxation of the perfect cell in VASP, with core levels and Bader charges (216 atoms): 156 s on 16 vCPUs (AMD EPYC).", "r²SCAN single point in VASP, and its Bader charges in critic2 (216 atoms): 141 s on 16 vCPUs (AMD EPYC).", "r²SCAN single points without a core hole and with each, in VASP, from a semilocal warm-up, 4 runs (216 atoms): 105 to 654 s each on 16 vCPUs (AMD EPYC, Intel Xeon).", "HSE06 single point without a core hole, in VASP, from a semilocal warm-up, 4 runs (216 atoms): 364 to 424 s each on 16 vCPUs (AMD EPYC, Intel Xeon).", "HSE06 single point with a core hole, in VASP, from a semilocal warm-up, 6 runs (216 atoms): 319 to 508 s each on 16 vCPUs (AMD EPYC).", "PBEsol single points without a core hole and with each, in VASP, from a semilocal warm-up, 4 runs (216 atoms): 91 to 297 s each on 16 vCPUs (AMD EPYC).", "PBEsol single point without a core hole, in VASP, from a semilocal warm-up (216 atoms): 80 s on 16 vCPUs (AMD EPYC)."]}